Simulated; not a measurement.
{"formula": "Tl2GeOS2", "space_group": "P-1", "property": "spin–orbit splittings at the band edges", "method": {"name": "r²SCAN with spin–orbit coupling", "program": "dft", "known_error": "In our tests on 11 semiconductors with no atom heavier than tellurium, r²SCAN's split-off energies were typically 5% under the measured ones (in Carrier and Wei, arXiv:cond-mat/0403409), while its gaps are usually too narrow, and its spin splittings have had only one test against measurement (Sakano et al., arXiv:1205.3005)."}, "notes": ["The bands, and so the gap, were made self-consistent with spin–orbit coupling, with no atom moved.", "The crystal has an inversion, which with time reversal keeps every level twofold, so no band's spins are split.", "Coordinates of k are in the reciprocal axes of the conventional cell.", "The remaining notes are on the crystal's structure and ground state.", "The gap in r²SCAN+rVV10 is typically 20 to 30% too narrow, by our tests.", "With spin–orbit coupling a gap in r²SCAN+rVV10 is usually too narrow, so it needn't be nearer the real one than the gap without."], "structure": {"cell": {"a": 6.617, "b": 6.961, "c": 7.521, "alpha": 85.87, "beta": 69.59, "gamma": 63.7}, "sites": [["Tl", "2i", 0.103, 0.0749, 0.1549], ["Tl", "2i", 0.2286, 0.3368, 0.6719], ["Ge", "2i", 0.421, 0.4616, 0.1794], ["O", "2i", 0.2975, 0.546, 0.9885], ["S", "2i", 0.2484, 0.7163, 0.4074], ["S", "2i", 0.5391, 0.854, 0.7408]], "relaxed_in": "r²SCAN+rVV10", "starting_structure": "a calculated one from the Open Quantum Materials Database"}, "values": {"r²SCAN_gap_without_the_coupling_eV": 2.4, "r²SCAN_gap_with_the_coupling_eV": 2.18, "valence_top_at": "zone-boundary point k = (0.5, 0.5, 0)", "conduction_bottom_at": "near k = (0.5, 0.3, 0.39)", "valence_spin_splitting_meV": 0, "valence_spin_splitting_coefficient_α_eV_Å": 0, "conduction_spin_splitting_meV": 0, "conduction_spin_splitting_coefficient_α_eV_Å": 0}, "ground_state": {"method": "r²SCAN+rVV10", "program": "dft", "energy_above_hull_meV_per_atom": 58, "magnetic_order": "none"}, "notes_on_the_results": {"notes": ["Without the coupling, neither edge is a threefold level that lies clear of the other bands, so no split-off energy is given."]}, "run_times": {"this_property": ["r²SCAN single point (12 atoms, 48 k-points): 18 s on 4 vCPUs (Intel Xeon).", "r²SCAN single point (12 atoms, 150 k-points): 15 s on 16 vCPUs (Intel Xeon).", "r²SCAN single point with band energies, 3 runs (12 atoms, 48 k-points): from 4 s (bands at 45 k-points) to 16 s (bands at 155 k-points) on 16 vCPUs, summing to 27 s.", "r²SCAN single point with band energies, 3 runs (12 atoms, 48 k-points): from 16 s (bands at 15 k-points) to 21 s (bands at 14 k-points) on 4 vCPUs (Intel Xeon), summing to 58 s.", "r²SCAN+SOC single point with band energies (12 atoms, 48 k-points, with a search for the band edges over many further k-points): 18 s on 16 vCPUs (Intel Xeon).", "Together these used 21 vCPU-minutes."]}}